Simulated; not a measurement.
{"formula": "AgSb3S6", "space_group": "P2_1/m", "property": "band gap", "method": {"name": "HSE06, without phonons or spin–orbit coupling, but for the values that name the coupling", "program": "dft", "known_error": "In our tests HSE06 closed several narrow gaps, of up to 0.3 eV, and an optical one of 0.75 eV. A zero can also be false where the real crystal has a lower symmetry."}, "notes": ["The calculation keeps the crystal's symmetry, so it could miss a gap that needs orbitals or charges to order, or atoms to pair."], "values": {"band_gap_eV": 0.0, "band_gap_with_spin_orbit_eV": 0.0}, "structure": {"cell": {"a": 9.78, "b": 3.754, "c": 13.164, "beta": 99.4}, "sites": [["Ag", "2e", 0.0238, 0.25, 0.1357], ["Sb", "2e", 0.132, 0.25, 0.6], ["Sb", "2e", 0.421, 0.25, 0.3197], ["Sb", "2e", 0.6683, 0.25, 0.9443], ["S", "2e", 0.1509, 0.25, 0.9833], ["S", "2e", 0.406, 0.25, 0.6026], ["S", "2e", 0.5118, 0.25, 0.1561], ["S", "2e", 0.7713, 0.25, 0.7855], ["S", "2e", 0.8694, 0.25, 0.2683], ["S", "2e", 0.868, 0.25, 0.547]], "relaxed_in": "r²SCAN", "starting_structure": "a calculated one from the Alexandria database"}, "ground_state": {"method": "r²SCAN", "program": "dft", "energy_above_hull_meV_per_atom": 92, "band_gap_eV": 0.0, "band_gap_with_spin_orbit_eV": 0.0, "magnetic_order": "none"}, "notes_on_the_results": {"notes": ["When HSE06 is made self-consistent with spin–orbit coupling, there is still no gap."]}, "run_times": {"this_property": ["HSE06 single point with band energies (20 atoms, 36 k-points, bands at 11 k-points): 41 s on 32 vCPUs (AMD EPYC).", "HSE06 single point (20 atoms, 36 k-points): 27 s on 32 vCPUs (AMD EPYC).", "r²SCAN+SOC single point with band energies (20 atoms, 60 k-points, with a search for the band edges over many further k-points): 84 s on 16 vCPUs (AMD EPYC).", "HSE06+SOC single point with band energies (20 atoms, 36 k-points, bands at 4 k-points): 8.2 min on 16 vCPUs (AMD EPYC).", "Together these used 3.2 vCPU-hours."]}}